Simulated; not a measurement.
{"step": "Mo((CH3)3CN)2(N(CH3)2)2* → Mo(CH3C(CH2)(CH3)N)((CH3)3CN)(N(CH3)2)2* + H*", "covered_by": "(CH3)3CN*, 3 in the cell, or 1.8 a nm²", "face": "tetragonal MoSi₂(112)", "about": "Part of a network of reactions for the thermal atomic layer deposition of MoSi2 on itself. The slab was cut from the crystal at rev-vdW-DF2's lattice (a = 3.215, c = 7.867 Å), and is 8.3 Å thick, with its lowest 57% of atoms held and Si outermost. In rev-vdW-DF2 it had the lowest surface energy of 19 endings of 9 low-index faces that aren't polar, each in its smallest cell, at chemical potentials midway between those of the film's equilibria with its two neighbouring solids. In rev-vdW-DF2's tests of this slab with Cl, CO and an adatom, a finer k-mesh than the energies' moved an energy of adsorption by up to 0.02 eV (1.8%), a wider cell (where the site was the same) by 0.03 eV (2.3%), and more held layers by 0.09 eV (7.4%), where the percentages are of those energies' mean size. Its outer atoms shift off their symmetric places, in patterns that lie within 0.02 eV a cell of one another. The film is taken to be this form of the crystal, though it may grow in another, or be amorphous.", "method": "Plane-wave PAW DFT in our DFT code. rev-vdW-DF2 made the structures and vibrations, from starts that learned potentials proposed, and r²SCAN+rVV10, optB88-vdW and RPBE are single points on those structures. optB88-vdW is close kin to rev-vdW-DF2, so their agreement shows little. RPBE has no dispersion, so it binds large fragments too weakly, to the slab and to each other. A star marks what is adsorbed. Energies are electronic, with no zero-point energy unless they say so. PET-MAD ran with D3 dispersion. The slab is Mo32Si80, with its lowest 64 atoms held, in a cell of 1.65 nm² by 27.5 Å, with a dipole correction. Its k-mesh is 2×2 shifted for structures and 2×2 shifted for energies, which are extrapolated from a Gaussian smearing of 0.2 eV. Each energy had a search for lower electronic states. rev-vdW-DF2's also tested for a magnet, and the other methods have spin only where it found one. In a bond or a structure the slab's atoms are marked (s) and the layer's (l), and z is from the slab's highest atom under the layer alone. Atoms count as bonded within 1.22 times the sum of their covalent radii plus 0.1 Å, and hollows of different stacking aren't told apart. Wavenumbers are with the slab held still, so by the reduced mass the stretch of a bond to one of its atoms is too low, by up to about half where that atom is much the lighter. The layer is held still too, so the stretch of a heavy atom's bond to one of its light atoms can be several times too low. The layer's copies are spectators, and whatever the equation names is added to them. Every structure has that same count, which stay whole on the slab but are arranged anew, and its energy is taken against the layer alone, as its own search arranged it, which needn't be the lowest way. What is added can squeeze the spectators into the rest of a small cell, which can cost more than on a wide face at this coverage. Only a metal atom that is added, bare or in a complex, may bond to spectators, and not if one of its ligands is their like. Any other bond to one counts as another species, and so as another step. Whether such a layer would form, or last at a process's temperature, isn't tested here. Each reactant and product is at its lowest found, in a cell of its own with the whole layer. But Mo((CH3)3CN)2(N(CH3)2)2* was sought by landing the free molecule, so a lower form may lie behind a barrier. A path may pass through such a form, and the values still count from the given one.", "the_layer_alone_in_rev-vdW-DF2": {"copies_by_their_bonds": {"N to 1 Mo and 2 Si": 3}}, "search": "The learned potential PET-MAD began 18 scans and 40 guesses with the bonds half made, tried tops in 112 further arrangements of the spectators, and refined the lowest. A further search put DFT's top on the clean face among the spectators. DFT tried only the lowest few paths, and a lower one may exist. Moves between sites, of the spectators too, are taken to be faster than the step.", "known_errors": ["Against 15 barriers of small molecules on Ru, Rh, Ir and NiAl, derived from measurements (three are those of functionals that match molecular beams, one of them RPBE), the mean absolute error was 0.41 eV (46% of the mean size) in rev-vdW-DF2, 0.50 (55%) in r²SCAN+rVV10, 0.35 (39%) in optB88-vdW and 0.16 (18%) in RPBE. On average rev-vdW-DF2 put the 7 from the gas 0.56 eV (77%) too low, the 5 splittings on the surface 0.29 eV (31%) too low and the 3 recombinations 0.28 eV (22%) too high. In rev-vdW-DF2, 29 differences between them of over 0.2 eV (0.87 on average) were 58% off, and 86% had the right sign. So rev-vdW-DF2 missed our pass mark (0.2 eV and 25%, with differences under 50% off and 85% right in sign). RPBE met it. Trends between faces are barely tested. No measured case had a halogen, a precursor or a large ligand, or was on Mo or a silicide.", "In all 26 whole reactions that were checked against tabulated enthalpies (of metal halides, carbonyls and RuO₄), all four methods put the way from the gaseous precursor to the film too far uphill, by a mean 1.6 to 1.9 eV a molecule (47% to 57% of the mean size). Their spread doesn't show this error, and how it's shared among the steps is unknown.", "That check is of clean faces. Among spectators only two values were checked, water's binding among O on Ru and CO's barrier to burning among O on Rh (with 0.44 of a layer, against the measured 0.5), and the mean absolute error was 0.18 eV (20% of the mean size) in rev-vdW-DF2, 0.33 (37%) in r²SCAN+rVV10, 0.18 (21%) in optB88-vdW and 0.27 (30%) in RPBE. These are too few for a pass.", "A lower arrangement may exist. A fragment that is no step's reactant has seldom had such a start.", "Of 161 random states and tops on covered faces, a search twice as long from another seed found one lower by over 0.1 eV for 29 (18%), by 1.12 eV at most, and only a higher one for 25. It found one for 1 of the 2 that had none.", "In 14 random cases with no spin in the narrower cells, VASP's r²SCAN+rVV10 gave the saddles' heights over their two ends within 0.008 eV of this program's on average (1.0% of their mean size), and 0.04 eV at worst."], "outcome": "The top is a saddle that was converged on DFT's forces, with a negative curvature along its mode. DFT relaxations from its two sides gave the structures before and after it. Those could stop at 0.05 eV/Å, so either may be a shelf and no true minimum.", "top_above_the_reactants_eV": {"covered": {"rev-vdW-DF2": 2.04, "r²SCAN+rVV10": 2.13, "optB88-vdW": 2.08, "RPBE": 2.13, "range": "0.09 eV, 4% of their mean size (0.09 eV without RPBE)"}, "clean": {"rev-vdW-DF2": 1.89, "r²SCAN+rVV10": 1.89, "optB88-vdW": 2.03, "RPBE": 1.78}}, "top_above_the_free_molecule_eV": {"covered": {"rev-vdW-DF2": 0.54, "r²SCAN+rVV10": -0.03, "optB88-vdW": 0.24, "RPBE": 4.83, "range": "4.86 eV, 345% of their mean size (0.57 eV without RPBE)", "signs": "too near zero to tell"}, "clean": {"rev-vdW-DF2": -1.19, "r²SCAN+rVV10": -1.58, "optB88-vdW": -1.22, "RPBE": 1.72}}, "rise_of_the_top_from_the_clean_face_eV": {"rev-vdW-DF2": 1.73, "r²SCAN+rVV10": 1.55, "optB88-vdW": 1.46, "RPBE": 3.11, "range": "1.65 eV, 84% of their mean size (0.27 eV without RPBE)", "signs": "agree"}, "entrance": "PET-MAD pressed the molecule through the layer onto the slab and lifted it off in several ways, and DFT relaxed only the highest point of the lowest one or two, with the height of its centre held and springs that keep its bonds from stretching far, which can raise it. A point whose layer then moved by over 0.8 Å is passed over, so the easiest way in may be lower. It lay 5.5 Å from the slab, and at -0.16 eV against the free molecule in rev-vdW-DF2. So no clear barrier over the gas was seen, but the potential may hide one further in.", "rates": {"about": "By transition-state theory, at kT/h over the highest in free energy of the top and the two sides, with no tunnelling, diffusion or count of equivalent paths. Where two fragments meet, a constant is per site, and is to be multiplied by both coverages. The adsorbate's atoms vibrate harmonically on a rigid slab, with imaginary modes and those under 50 cm⁻¹ raised to that, which understates the entropy of what is loosely bound. They leave out the layer's own vibrations and the entropy of its arrangements. The products apart have no energy here, so no rise to them is counted.", "°C": [200, 300, 400], "forward": {"rev-vdW-DF2_zero_point_change_to_the_top_eV": -0.18, "rev-vdW-DF2_prefactor_over_the_top_at_300_°C_per_s": "1.0e+13", "log10_rate_constant_per_s": {"rev-vdW-DF2": [-6.8, -3.3, -0.8], "r²SCAN+rVV10": [-7.8, -4.1, -1.5], "optB88-vdW": [-7.2, -3.6, -1.1], "RPBE": [-7.8, -4.1, -1.5], "range": [1.0, 0.8, 0.7], "range_without_RPBE": [1.0, 0.8, 0.7]}}, "from_the_gas": {"about": "Of an ideal gas that is trapped at every collision, and then either leaves or takes this step, on 15 sites a nm². It assumes a free way to where the path begins, which may be a ready hole in the layer, so the real chance may be orders of magnitude lower.", "collisions_per_site_and_s_at_10_Pa": [4500.0, 4100.0, 3700.0], "log10_chance_per_collision_if_the_way_in_is_free": {"rev-vdW-DF2": [-18.3, -17.3, -16.5], "r²SCAN+rVV10": [-12.3, -12.3, -12.2], "optB88-vdW": [-15.1, -14.6, -14.2], "RPBE": [-64.1, -55.0, -48.6], "range": [51.8, 42.7, 36.4], "range_without_RPBE": [6.0, 5.0, 4.3]}}}, "in_rev-vdW-DF2": {"apart": {"Mo((CH3)3CN)2(N(CH3)2)2*": "Mo to 4 Si; N to 1 Si (×3)"}, "along_the_path": {"before": {"eV_against_the_top_on_the_structures_mesh": -2.02, "parting_C25–H26_Å": 1.1, "bonded": "Mo to 4 Si; N to 1 Si (×3)"}, "top": {"eV_against_the_top_on_the_structures_mesh": 0.0, "parting_C25–H26_Å": 1.8, "bonded": "Mo to 4 Si; H to 1 Si; N to 1 Si (×3)"}, "after": {"eV_against_the_top_on_the_structures_mesh": -1.74, "parting_C25–H26_Å": 2.71, "bonded": "Mo to 4 Si; C to 1 Si; H to 1 Mo and 1 Si; N to 1 Si (×3)"}}, "at_the_top": {"bonds_to_the_slab_Å": {"Mo1–Si(s)": [2.55, 3.01, 3.06, 3.06], "H26–Si(s)": [1.57], "N29–Si(s)": [1.76], "N34–Si(s)": [1.92], "N43–Si(s)": [1.88]}, "own_bonds_Å": {"C2–C6": 1.54, "C6–C7": 1.54, "C6–C11": 1.54, "Mo1–N15": 1.78, "C6–N15": 1.45, "C16–C20": 1.54, "C20–C21": 1.55, "C20–C25": 1.54, "Mo1–N29": 2.04, "C20–N29": 1.49, "Mo1–N34": 2.21, "C30–N34": 1.46, "N34–C35": 1.47, "Mo1–N43": 2.23, "C39–N43": 1.47, "N43–C44": 1.47}, "bader_charge_e": -2.27, "bader_charges_e": {"Mo1": 1.55, "C2": 0.03, "C6": 0.39, "C7": 0.03, "C11": 0.03, "N15": -1.06, "C16": 0.02, "C20": 0.36, "C21": 0.01, "C25": -0.15, "N29": -1.53, "C30": 0.33, "N34": -1.34, "C35": 0.29, "C39": 0.31, "N43": -1.35, "C44": 0.31}, "work_function_eV": {"the_layer_alone": 3.58, "with_it": 2.9}, "moment_of_the_cell_μB": 0.92, "wavenumbers_cm-1": "1029i 53 66 78 97 103 116 122 126 137 150 186 187 202 209 217 228 236 243 247 253 259 272 274 285 289 293 297 304 306 319 326 336 358 361 369 396 418 442 463 472 474 494 505 516 531 541 553 606 675 726 770 785 879 889 890 898 917 926 928 932 956 980 1005 1007 1034 1038 1039 1079 1081 1097 1106 1129 1134 1142 1144 1147 1180 1182 1187 1193 1215 1220 1329 1332 1337 1346 1366 1375 1381 1382 1400 1403 1405 1412 1414 1416 1420 1422 1424 1427 1431 1432 1441 1444 1446 1450 1452 1458 1464 1469 1791 2861 2880 2934 2935 2937 2938 2940 2944 2945 2975 2983 2987 2990 3001 3004 3006 3012 3019 3019 3021 3023 3031 3037 3037 3048 3063 3067 3082 3109", "to_the_nearest_spectators_Å": ["H31–H(l) 1.90", "H46–H(l) 1.95", "H26–H(l) 2.16"], "structure_Å": "Mo1 0.00 0.00 2.17; C2 2.44 1.66 5.01; H3 3.23 1.06 4.54; H4 2.30 2.57 4.41; H5 2.77 1.94 6.02; C6 1.13 0.85 5.07; C7 0.06 1.67 5.82; H8 -0.12 2.64 5.33; H9 0.39 1.87 6.85; H10 -0.90 1.12 5.85; C11 1.36 -0.45 5.85; H12 0.43 -1.04 5.92; H13 2.13 -1.08 5.38; H14 1.69 -0.22 6.88; N15 0.67 0.56 3.73; C16 -2.08 -3.55 3.05; H17 -1.96 -4.07 2.09; H18 -2.88 -4.05 3.61; H19 -1.15 -3.66 3.62; C20 -2.43 -2.06 2.86; C21 -2.37 -1.46 4.29; H22 -2.90 -2.12 4.99; H23 -2.81 -0.46 4.35; H24 -1.32 -1.39 4.61; C25 -3.88 -1.88 2.37; H26 -5.02 -2.52 1.14; H27 -4.61 -2.34 3.04; H28 -4.11 -0.82 2.19; N29 -1.48 -1.38 1.95; C30 -2.49 1.62 2.92; H31 -3.08 0.73 2.73; H32 -3.11 2.52 2.87; H33 -2.07 1.55 3.94; N34 -1.39 1.71 1.96; C35 -0.71 2.98 2.26; H36 -1.39 3.83 2.06; H37 0.17 3.09 1.61; H38 -0.40 2.98 3.31; C39 2.84 -1.14 2.39; H40 3.10 -0.23 1.86; H41 2.82 -0.94 3.47; H42 3.61 -1.91 2.18; N43 1.52 -1.61 1.95; C44 1.12 -2.76 2.77; H45 0.45 -3.41 2.19; H46 2.00 -3.33 3.08; H47 0.59 -2.42 3.67; Si(s) -1.65 -1.69 0.22; Si(s) 0.86 0.83 -0.08; Si(s) 1.33 -1.69 0.08; Si(s) -1.72 1.45 0.09; Si(s) -4.15 -2.33 -0.15; H(l) -4.62 1.39 1.82; H(l) 2.55 -4.65 1.76; H(l) -4.23 -4.43 1.76"}}, "notes": ["The two faces' tops are bound in unlike ways, so their difference includes a change of path.", "In RPBE the reactant lies above the free molecule at this structure, so barriers and rates from that state mean little there."], "doubts": ["Some of these results are doubtful; see the notes after them."], "notes_on_the_results": {"doubts": ["Mo((CH3)3CN)2(N(CH3)2)2*, with the layer, moves an atom of the slab by about 1.5 Å, so it doesn't simply lie on the face as that was cut.", "The top, with the layer, moves an atom of the slab by about 1.45 Å, so it doesn't simply lie on the face as that was cut."]}, "run_times": ["a search for a fragment's layers with the learned potential PET-MAD (224 atoms): 6,146 s on 16 vCPUs (AMD EPYC).", "anneals by molecular dynamics, and relaxations with a learned potential, and not DFT (154 atoms): 110 s on one shared H100.", "relaxations with a learned potential, and not DFT (154 atoms): 2 s on one shared H100.", "rev-vdW-DF2 relaxation of a slab in our DFT code, 5 runs (154 atoms): 217 to 761 s each on 16 vCPUs (AMD EPYC, Intel Xeon).", "rev-vdW-DF2 single point on a slab in our DFT code, with a search for lower electronic states, 3 runs (154 to 201 atoms): 44 to 248 s each on 16 vCPUs (AMD EPYC).", "a search for a fragment's poses with the learned potential PET-MAD (159 atoms): 3,012 s on 16 vCPUs (AMD EPYC).", "a search for a step's saddles with the learned potential PET-MAD, 3 runs (159 to 201 atoms): 2,157 to 4,475 s each on 16 vCPUs (AMD EPYC, Intel Xeon).", "a search for a fragment's poses among spectators with the learned potential PET-MAD (201 atoms): 3,572 s on 16 vCPUs (AMD EPYC).", "rev-vdW-DF2 search for a saddle and its ends in our DFT code, with the learned potential PET-MAD choosing the steps, 3 runs (201 atoms): 851 to 4,996 s each on 16 vCPUs (AMD EPYC, Intel Xeon).", "r²SCAN+rVV10 single point on a slab in our DFT code, with a search for lower electronic states, 2 runs (154 to 201 atoms): 162 to 555 s each on 16 vCPUs (AMD EPYC).", "optB88-vdW single point on a slab in our DFT code, with a search for lower electronic states, 2 runs (154 to 201 atoms): 56 to 267 s each on 16 vCPUs (AMD EPYC, Intel Xeon).", "RPBE single point on a slab in our DFT code, with a search for lower electronic states, 2 runs (154 to 201 atoms): 37 to 127 s each on 16 vCPUs (AMD EPYC).", "rev-vdW-DF2 force constants of an adsorbate by finite differences in our DFT code, 8 runs (201 atoms): 1,200 to 3,026 s each on 16 vCPUs (AMD EPYC, Intel Xeon)."]}